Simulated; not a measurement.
{"formula": "Y3BO6", "space_group": "Cmc2_1", "property": "infrared spectrum", "method": {"name": "r²SCAN, from the harmonic vibrations at Γ and the Born charges", "program": "dft", "known_error": "In our tests of r²SCAN on 200 measured infrared and Raman lines of 41 crystals, half of the frequencies were within 1.6% and nine in ten within 7%, soft ones worst, but no intensity was compared with a measurement."}, "notes": ["By symmetry, the optical modes are 13A2, seen in Raman spectra alone; and 16A1 + 12B1 + 16B2, seen in both Raman and infrared spectra.", "Only a few kinds of bond are examined in naming a mode's motion, so it may also stretch others.", "The lines are at their harmonic, transverse frequencies. Stability away from Γ wasn't calculated. Intensities are areas, averaged over directions and for a mole of the formula as it's written. A relative one has the largest as 100, and is null where symmetry forbids the line. Brackets give the direction of the field that is absorbed. Only the main shares of the kinetic energy are given.", "The remaining notes are on the crystal's structure and ground state.", "The gap in r²SCAN is typically 20 to 30% too narrow, by our tests."], "caution": "Some of these results are doubtful; see the notes after them.", "values": {"infrared_active_lines": 44, "strongest_line_cm-1": 815, "its_intensity_km_per_mol": 1214, "total_intensity_km_per_mol": 9097, "highest_polar_longitudinal_frequency_cm-1": 929, "lines": [{"frequency_cm-1": 102, "symmetry": "A2", "relative_intensity": null, "raman_active": true, "kinetic_energy": "Y 93%"}, {"frequency_cm-1": 129, "symmetry": "A1 (∥ c)", "relative_intensity": 2, "raman_active": true, "kinetic_energy": "Y 77%, O 23%"}, {"frequency_cm-1": 133, "symmetry": "B1 (∥ a)", "relative_intensity": 0, "raman_active": true, "kinetic_energy": "Y 94%"}, {"frequency_cm-1": 145, "symmetry": "B1 (∥ a)", "relative_intensity": 1, "raman_active": true, "kinetic_energy": "Y 94%"}, {"frequency_cm-1": 146, "symmetry": "B2 (∥ b)", "relative_intensity": 3, "raman_active": true, "kinetic_energy": "Y 92%"}, {"frequency_cm-1": 154, "symmetry": "A2", "relative_intensity": null, "raman_active": true, "kinetic_energy": "Y 87%"}, {"frequency_cm-1": 176, "symmetry": "A1 (∥ c)", "relative_intensity": 0, "raman_active": true, "kinetic_energy": "Y 92%"}, {"frequency_cm-1": 179, "symmetry": "B2 (∥ b)", "relative_intensity": 2, "raman_active": true, "kinetic_energy": "Y 95%"}, {"frequency_cm-1": 182, "symmetry": "A2", "relative_intensity": null, "raman_active": true, "kinetic_energy": "Y 85%"}, {"frequency_cm-1": 203, "symmetry": "A1 (∥ c)", "relative_intensity": 1, "raman_active": true, "kinetic_energy": "Y 90%"}, {"frequency_cm-1": 205, "symmetry": "A2", "relative_intensity": null, "raman_active": true, "kinetic_energy": "Y 95%"}, {"frequency_cm-1": 212, "symmetry": "A1 (∥ c)", "relative_intensity": 33, "raman_active": true, "kinetic_energy": "O 63%, Y 33%", "motion": "stretches Y–O"}, {"frequency_cm-1": 217, "symmetry": "B1 (∥ a)", "relative_intensity": 60, "raman_active": true, "kinetic_energy": "O 61%, Y 31%", "motion": "shifts BO₄ groups"}, {"frequency_cm-1": 219, "symmetry": "B2 (∥ b)", "relative_intensity": 36, "raman_active": true, "kinetic_energy": "Y 54%, O 42%"}, {"frequency_cm-1": 251, "symmetry": "A2", "relative_intensity": null, "raman_active": true, "kinetic_energy": "O 90%", "motion": "turns BO₄ groups"}, {"frequency_cm-1": 256, "symmetry": "B2 (∥ b)", "relative_intensity": 11, "raman_active": true, "kinetic_energy": "Y 46%, O 46%"}, {"frequency_cm-1": 269, "symmetry": "A1 (∥ c)", "relative_intensity": 1, "raman_active": true, "kinetic_energy": "O 79%", "motion": "shifts BO₄ groups"}, {"frequency_cm-1": 269, "symmetry": "A2", "relative_intensity": null, "raman_active": true, "kinetic_energy": "O 75%", "motion": "shifts BO₄ groups"}, {"frequency_cm-1": 275, "symmetry": "B2 (∥ b)", "relative_intensity": 27, "raman_active": true, "kinetic_energy": "Y 77%, O 20%"}, {"frequency_cm-1": 275, "symmetry": "B1 (∥ a)", "relative_intensity": 14, "raman_active": true, "kinetic_energy": "O 94%", "motion": "turns BO₄ groups"}, {"frequency_cm-1": 287, "symmetry": "B2 (∥ b)", "relative_intensity": 9, "raman_active": true, "kinetic_energy": "O 65%, Y 32%", "motion": "stretches Y–O"}, {"frequency_cm-1": 297, "symmetry": "A1 (∥ c)", "relative_intensity": 37, "raman_active": true, "kinetic_energy": "O 81%", "motion": "stretches Y–O"}, {"frequency_cm-1": 305, "symmetry": "B1 (∥ a)", "relative_intensity": 19, "raman_active": true, "kinetic_energy": "Y 83%, O 17%"}, {"frequency_cm-1": 309, "symmetry": "A2", "relative_intensity": null, "raman_active": true, "kinetic_energy": "O 90%", "motion": "turns BO₄ groups"}, {"frequency_cm-1": 313, "symmetry": "A1 (∥ c)", "relative_intensity": 0, "raman_active": true, "kinetic_energy": "Y 84%, O 15%"}, {"frequency_cm-1": 318, "symmetry": "B1 (∥ a)", "relative_intensity": 0, "raman_active": true, "kinetic_energy": "O 97%", "motion": "turns BO₄ groups"}, {"frequency_cm-1": 330, "symmetry": "B2 (∥ b)", "relative_intensity": 4, "raman_active": true, "kinetic_energy": "O 79%, Y 19%", "motion": "turns BO₄ groups"}, {"frequency_cm-1": 348, "symmetry": "B1 (∥ a)", "relative_intensity": 0, "raman_active": true, "kinetic_energy": "O 97%", "motion": "stretches Y–O"}, {"frequency_cm-1": 350, "symmetry": "A1 (∥ c)", "relative_intensity": 34, "raman_active": true, "kinetic_energy": "O 85%", "motion": "stretches Y–O"}, {"frequency_cm-1": 381, "symmetry": "B1 (∥ a)", "relative_intensity": 13, "raman_active": true, "kinetic_energy": "O 93%", "motion": "stretches Y–O"}, {"frequency_cm-1": 386, "symmetry": "A2", "relative_intensity": null, "raman_active": true, "kinetic_energy": "O 98%", "motion": "stretches Y–O"}, {"frequency_cm-1": 400, "symmetry": "A1 (∥ c)", "relative_intensity": 40, "raman_active": true, "kinetic_energy": "O 95%", "motion": "stretches Y–O"}, {"frequency_cm-1": 431, "symmetry": "A1 (∥ c)", "relative_intensity": 20, "raman_active": true, "kinetic_energy": "O 98%", "motion": "stretches Y–O"}, {"frequency_cm-1": 437, "symmetry": "B2 (∥ b)", "relative_intensity": 19, "raman_active": true, "kinetic_energy": "O 96%", "motion": "bends BO₄ groups"}, {"frequency_cm-1": 438, "symmetry": "A2", "relative_intensity": null, "raman_active": true, "kinetic_energy": "O 95%", "motion": "stretches Y–O"}, {"frequency_cm-1": 446, "symmetry": "A2", "relative_intensity": null, "raman_active": true, "kinetic_energy": "O 95%", "motion": "stretches Y–O"}, {"frequency_cm-1": 466, "symmetry": "B2 (∥ b)", "relative_intensity": 0, "raman_active": true, "kinetic_energy": "O 98%", "motion": "stretches Y–O"}, {"frequency_cm-1": 470, "symmetry": "B1 (∥ a)", "relative_intensity": 20, "raman_active": true, "kinetic_energy": "O 96%", "motion": "stretches Y–O"}, {"frequency_cm-1": 493, "symmetry": "B1 (∥ a)", "relative_intensity": 24, "raman_active": true, "kinetic_energy": "O 96%", "motion": "stretches Y–O"}, {"frequency_cm-1": 509, "symmetry": "B2 (∥ b)", "relative_intensity": 23, "raman_active": true, "kinetic_energy": "O 94%", "motion": "stretches Y–O"}, {"frequency_cm-1": 548, "symmetry": "A1 (∥ c)", "relative_intensity": 1, "raman_active": true, "kinetic_energy": "O 96%", "motion": "bends BO₄ groups"}, {"frequency_cm-1": 579, "symmetry": "B2 (∥ b)", "relative_intensity": 11, "raman_active": true, "kinetic_energy": "O 99%", "motion": "bends BO₄ groups"}, {"frequency_cm-1": 580, "symmetry": "A2", "relative_intensity": null, "raman_active": true, "kinetic_energy": "O 99%", "motion": "bends BO₄ groups"}, {"frequency_cm-1": 606, "symmetry": "A1 (∥ c)", "relative_intensity": 3, "raman_active": true, "kinetic_energy": "O 95%", "motion": "stretches Y–O"}, {"frequency_cm-1": 608, "symmetry": "A1 (∥ c)", "relative_intensity": 3, "raman_active": true, "kinetic_energy": "O 100%", "motion": "bends BO₄ groups"}, {"frequency_cm-1": 613, "symmetry": "B2 (∥ b)", "relative_intensity": 0, "raman_active": true, "kinetic_energy": "O 99%", "motion": "stretches Y–O"}, {"frequency_cm-1": 633, "symmetry": "B1 (∥ a)", "relative_intensity": 15, "raman_active": true, "kinetic_energy": "O 98%", "motion": "bends BO₄ groups"}, {"frequency_cm-1": 655, "symmetry": "A2", "relative_intensity": null, "raman_active": true, "kinetic_energy": "O 96%", "motion": "stretches Y–O"}, {"frequency_cm-1": 692, "symmetry": "B2 (∥ b)", "relative_intensity": 0, "raman_active": true, "kinetic_energy": "O 98%", "motion": "stretches Y–O"}, {"frequency_cm-1": 760, "symmetry": "A1 (∥ c)", "relative_intensity": 1, "raman_active": true, "kinetic_energy": "O 99%", "motion": "stretches B–O symmetrically"}, {"frequency_cm-1": 768, "symmetry": "B2 (∥ b)", "relative_intensity": 0, "raman_active": true, "kinetic_energy": "O 93%", "motion": "stretches B–O symmetrically"}, {"frequency_cm-1": 788, "symmetry": "B1 (∥ a)", "relative_intensity": 77, "raman_active": true, "kinetic_energy": "B 86%", "motion": "stretches B–O antisymmetrically"}, {"frequency_cm-1": 799, "symmetry": "B2 (∥ b)", "relative_intensity": 82, "raman_active": true, "kinetic_energy": "B 82%, O 18%", "motion": "stretches B–O antisymmetrically"}, {"frequency_cm-1": 815, "symmetry": "A1 (∥ c)", "relative_intensity": 100, "raman_active": true, "kinetic_energy": "B 90%", "motion": "stretches B–O antisymmetrically"}, {"frequency_cm-1": 844, "symmetry": "B2 (∥ b)", "relative_intensity": 0, "raman_active": true, "kinetic_energy": "B 84%", "motion": "stretches B–O antisymmetrically"}, {"frequency_cm-1": 848, "symmetry": "A1 (∥ c)", "relative_intensity": 0, "raman_active": true, "kinetic_energy": "B 78%, O 21%", "motion": "stretches B–O antisymmetrically"}, {"frequency_cm-1": 860, "symmetry": "A2", "relative_intensity": null, "raman_active": true, "kinetic_energy": "B 75%, O 23%", "motion": "stretches B–O antisymmetrically"}]}, "structure": {"cell": {"a": 8.702, "b": 10.907, "c": 5.128}, "sites": [["Y", "4a", 0, 0.1056, 0], ["Y", "8b", 0.1909, 0.3914, 0.0447], ["B", "4a", 0, 0.3064, 0.5963], ["O", "4a", 0, 0.2946, 0.3039], ["O", "4a", 0, 0.4368, 0.6981], ["O", "8b", 0.1381, 0.2452, 0.7203], ["O", "8b", 0.1604, 0.0138, 0.2759]], "relaxed_in": "r²SCAN", "starting_structure": "a calculated one from the Alexandria database"}, "ground_state": {"method": "r²SCAN", "program": "dft", "energy_above_hull_meV_per_atom": 76, "magnetic_order": "none"}, "notes_on_the_results": {"notes": ["The second strongest line, at 799 cm⁻¹, is 82% as strong as the strongest, so a small error could make them change places.", "The Born charges, as means over directions and each element's atoms, are 3.74 for Y, 2.55 for B and −2.29 for O. A line's dipole needn't follow from the mean Born charges, since their principal values run from −3.08 to −1.81 for O."]}, "run_times": {"this_property": ["r²SCAN DFPT Γ-point phonons, permittivity and Born charges with their ground state (20 atoms, 48 k-points, further k-points of its own for the field's response): 63 s on 16 vCPUs (Intel Xeon)."]}}